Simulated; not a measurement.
{"fragment": "SiH3CH3", "formula": "SiCH6", "covered_by": "(CH3)3CN*, 4 in the cell, or 2.4 a nm²", "face": "tetragonal MoSi₂(112)", "about": "Part of a network of reactions for the thermal atomic layer deposition of MoSi2 on itself. The slab was cut from the crystal at rev-vdW-DF2's lattice (a = 3.215, c = 7.867 Å), and is 8.3 Å thick, with its lowest 57% of atoms held and Si outermost. In rev-vdW-DF2 it had the lowest surface energy of 19 endings of 9 low-index faces that aren't polar, each in its smallest cell, at chemical potentials midway between those of the film's equilibria with its two neighbouring solids. In rev-vdW-DF2's tests of this slab with Cl, CO and an adatom, a finer k-mesh than the energies' moved an energy of adsorption by up to 0.02 eV (1.8%), a wider cell (where the site was the same) by 0.03 eV (2.3%), and more held layers by 0.09 eV (7.4%), where the percentages are of those energies' mean size. Its outer atoms shift off their symmetric places, in patterns that lie within 0.02 eV a cell of one another. The film is taken to be this form of the crystal, though it may grow in another, or be amorphous.", "method": "Plane-wave PAW DFT in our DFT code. rev-vdW-DF2 made the structures and vibrations, from starts that learned potentials proposed, and r²SCAN+rVV10, optB88-vdW and RPBE are single points on those structures. optB88-vdW is close kin to rev-vdW-DF2, so their agreement shows little. RPBE has no dispersion, so it binds large fragments too weakly, to the slab and to each other. A star marks what is adsorbed. Energies are electronic, with no zero-point energy unless they say so. PET-MAD ran with D3 dispersion. The slab is Mo32Si80, with its lowest 64 atoms held, in a cell of 1.65 nm² by 27.5 Å, with a dipole correction. Its k-mesh is 2×2 shifted for structures and 2×2 shifted for energies, which are extrapolated from a Gaussian smearing of 0.2 eV. Each energy had a search for lower electronic states. rev-vdW-DF2's also tested for a magnet, and the other methods have spin only where it found one. In a bond or a structure the slab's atoms are marked (s) and the layer's (l), and z is from the slab's highest atom under the layer alone. Atoms count as bonded within 1.22 times the sum of their covalent radii plus 0.1 Å, and hollows of different stacking aren't told apart. Wavenumbers are with the slab held still, so by the reduced mass the stretch of a bond to one of its atoms is too low, by up to about half where that atom is much the lighter. The layer is held still too, so the stretch of a heavy atom's bond to one of its light atoms can be several times too low. The layer's copies are spectators, and whatever the equation names is added to them. Every structure has that same count, which stay whole on the slab but are arranged anew, and its energy is taken against the layer alone, as its own search arranged it, which needn't be the lowest way. What is added can squeeze the spectators into the rest of a small cell, which can cost more than on a wide face at this coverage. Only a metal atom that is added, bare or in a complex, may bond to spectators, and not if one of its ligands is their like. Any other bond to one counts as another species, and so as another step. Whether such a layer would form, or last at a process's temperature, isn't tested here.", "the_layer_alone_in_rev-vdW-DF2": {"copies_by_their_bonds": {"N to 1 Mo and 2 Si": 4}}, "known_errors": ["Against 9 binding energies of H, O and small molecules on Ru, Rh and Ir, derived from measurements, the mean absolute error was 0.33 eV (29% of the mean size) in rev-vdW-DF2, 0.49 (43%) in r²SCAN+rVV10, 0.33 (29%) in optB88-vdW and 0.29 (25%) in RPBE. In rev-vdW-DF2, all of them were too strong. RPBE's error is mostly that of NH₃ and two alkanes, which it binds too weakly or not at all. In rev-vdW-DF2, 7 differences between them of over 0.2 eV (0.61 on average) were 25% off, and 100% had the right sign. So rev-vdW-DF2 missed our pass mark (0.2 eV and 25%, with differences under 50% off and 85% right in sign). Trends between faces are barely tested. No measured case had a halogen, a precursor or a large ligand, or was on Mo or a compound.", "That check is of clean faces. Among spectators only two values were checked, water's binding among O on Ru and CO's barrier to burning among O on Rh (with 0.44 of a layer, against the measured 0.5), and the mean absolute error was 0.18 eV (20% of the mean size) in rev-vdW-DF2, 0.33 (37%) in r²SCAN+rVV10, 0.18 (21%) in optB88-vdW and 0.27 (30%) in RPBE. These are too few for a pass.", "A lower arrangement may exist. A fragment that is no step's reactant has seldom had such a start.", "Of 161 random states and tops on covered faces, a search twice as long from another seed found one lower by over 0.1 eV for 29 (18%), by 1.12 eV at most, and only a higher one for 25. It found one for 1 of the 2 that had none.", "In 14 random cases with no spin in the narrower cells, VASP's r²SCAN+rVV10 gave the saddles' heights over their two ends within 0.008 eV of this program's on average (1.0% of their mean size), and 0.04 eV at worst."], "search": "The learned potential PET-MAD relaxed 56 starts, and then 32 changes to the lowest. The starts brought the free molecule down onto the layer or into a hole in it, or took its poses from the clean face, so a lower form may lie behind a barrier. Another learned potential relaxed the lowest again. DFT relaxed 4 of the proposed structures.", "reaction": "SiH3CH3(g) → SiH3CH3*", "its_energy_eV": {"covered": {"rev-vdW-DF2": -0.3, "r²SCAN+rVV10": -0.29, "optB88-vdW": -0.41, "RPBE": 0.2, "range": "0.61 eV, 203% of their mean size (0.12 eV without RPBE)", "signs": "differ, but only by RPBE's"}, "clean": {"rev-vdW-DF2": -0.32, "r²SCAN+rVV10": -0.32, "optB88-vdW": -0.38, "RPBE": 0.14}}, "rise_from_the_clean_face_eV": {"rev-vdW-DF2": 0.01, "r²SCAN+rVV10": 0.03, "optB88-vdW": -0.03, "RPBE": 0.06, "range": "0.09 eV, of values near zero (0.06 eV without RPBE)", "signs": "too near zero to tell"}, "in_rev-vdW-DF2": {"bonded": "it lies clear of the slab", "bonded_on_the_clean_face": "no bond to the slab", "bonds_to_the_slab_Å": "none, and the nearest contact is 3.40 Å", "own_bonds_Å": {"C1–H2": 1.1, "C1–H3": 1.1, "C1–H4": 1.1, "C1–Si5": 1.88, "Si5–H6": 1.5, "Si5–H7": 1.5, "Si5–H8": 1.49}, "bader_charge_e": -0.0, "bader_charges_e": {"C1": -0.71, "H2": 0.01, "H3": 0.01, "H4": 0.01, "Si5": 2.66, "H6": -0.67, "H7": -0.66, "H8": -0.66}, "work_function_eV": {"the_layer_alone": 3.35, "with_it": 3.32}, "wavenumbers_cm-1": "43 49 53 71 85 108 214 513 521 681 856 857 913 925 932 1242 1412 1413 2142 2148 2156 2951 3026 3032", "to_the_nearest_spectators_Å": ["H4–H(l) 2.42", "H2–H(l) 2.42", "Si5–H(l) 3.29"], "structure_Å": "C1 0.00 0.00 5.49; H2 0.95 -0.40 5.11; H3 -0.09 -0.27 6.55; H4 0.05 1.10 5.42; Si5 -1.46 -0.67 4.52; H6 -2.73 -0.04 4.98; H7 -1.30 -0.41 3.05; H8 -1.58 -2.15 4.72; H(l) 0.48 2.81 3.77; H(l) 2.10 -1.71 3.43; H(l) -4.39 -1.69 3.43"}, "notes": ["Some of the clean face's values are from a cell of another width."], "run_times": ["a search for a fragment's layers with the learned potential PET-MAD (224 atoms): 6,146 s on 16 vCPUs (AMD EPYC).", "anneals by molecular dynamics, and relaxations with a learned potential, and not DFT (168 atoms): 145 s on one shared H100.", "relaxations with a learned potential, and not DFT, 2 runs (168 to 176 atoms): 2 to 3 s each on one shared H100.", "rev-vdW-DF2 relaxation of a slab in our DFT code, 6 runs (168 to 176 atoms): 127 to 310 s each on 16 vCPUs (AMD EPYC).", "rev-vdW-DF2 single point on a slab in our DFT code, with a search for lower electronic states, 3 runs (168 to 176 atoms): 53 to 275 s each on 16 vCPUs (AMD EPYC).", "a search for a fragment's poses with the learned potential PET-MAD (120 atoms): 258 s on 16 vCPUs (AMD EPYC).", "a search for a fragment's poses among spectators with the learned potential PET-MAD (176 atoms): 887 s on 16 vCPUs (Intel Xeon).", "r²SCAN+rVV10 single point on a slab in our DFT code, with a search for lower electronic states, 2 runs (168 to 176 atoms): 137 to 156 s each on 16 vCPUs (AMD EPYC).", "optB88-vdW single point on a slab in our DFT code, with a search for lower electronic states, 2 runs (168 to 176 atoms): 53 to 81 s each on 16 vCPUs (AMD EPYC, Intel Xeon).", "RPBE single point on a slab in our DFT code, with a search for lower electronic states, 2 runs (168 to 176 atoms): 41 to 50 s each on 16 vCPUs (AMD EPYC, Intel Xeon).", "rev-vdW-DF2 force constants of an adsorbate by finite differences in our DFT code, 2 runs (176 atoms): 440 to 1,330 s each on 16 vCPUs (AMD EPYC, Intel Xeon)."]}